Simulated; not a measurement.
{"formula": "Cs2Sn(IO3)6", "space_group": "R-3", "property": "orbital make-up of the electronic states", "method": {"name": "r²SCAN, with Löwdin's projections of the states", "program": "our DFT code", "known_error": "In our tests on 61 crystals, our DFT code and VASP agreed within 0.05 eV on a centre and 1 point on a share nine times in ten, but another choice of orbitals often changes a share by 10 to 60% of itself, and typically moves a centre by 0.1 eV, or by 0.3 for an early metal's d and 0.7 for a metal's p."}, "notes": ["Our DFT code projects the states on free atoms' orbitals, made orthogonal by Löwdin's method, and our own script averages over energy, so counts and shares are approximate.", "A shell's centre is the mean energy of the middle 80% of its filled states, over all its element's atoms, and its marks are the means around their 10% and 90% points. Its count includes its share of the bonds, so a formally empty shell has one too.", "What a shell has below the lowest energy that is counted, as in the 2s bands of N, O and F, is left out, so its count can be short.", "Energies are from the valence-band top, and states are counted down to −12 eV, or −17 for Cs 5p and Sn 5s. A shell may have gaps between its marks, so its centre is a mean and needn't be a level. Weight in a distant band can pull a mark far out, and the centre too.", "The shares of the highest filled and the lowest empty state are means over any states that are degenerate with them. Those within 0.3 eV can differ, since a flatter band nearby can outweigh that state.", "The rest of the states lies in shells that aren't named, such as most elements' outer s, or in no orbital, as between the atoms. Most metals' empty p shells aren't projected on, so their neighbours' counts and shares take in part of that weight.", "The empty d shell of Cs isn't projected on, so the other atoms' shares take in part of that weight.", "These states are calculated without spin–orbit coupling, which would split Cs 5p, I 5p and Sn 5p.", "The remaining notes are on the crystal's structure and ground state.", "The gap in r²SCAN is typically 20 to 30% too narrow, by our tests."], "structure": {"cell": {"a": 11.768, "c": 11.804}, "sites": [["Cs", "6c", 0, 0, 0.3385], ["Sn", "3a", 0, 0, 0], ["I", "18f", 0.0227, 0.4065, 0.7766], ["O", "18f", 0.0348, 0.5738, 0.3598], ["O", "18f", 0.0557, 0.1544, 0.1094], ["O", "18f", 0.0594, 0.5375, 0.13]], "relaxed_in": "r²SCAN", "starting_structure": "a calculated one from the Materials Cloud three-dimensional crystals database, as copied in the data set Massive Atomic Diversity"}, "values": {"filled_shells": {"Cs 5p": {"electrons_per_atom": 6.0, "centre_eV": -5.32, "lower_mark_eV": -5.9, "upper_mark_eV": -3.9}, "Sn 5s": {"electrons_per_atom": 0.6, "centre_eV": -7.22, "lower_mark_eV": -11.0, "upper_mark_eV": -3.1}, "Sn 5p": {"electrons_per_atom": 0.9, "centre_eV": -4.72, "lower_mark_eV": -8.6, "upper_mark_eV": -2.0}, "I 5p": {"electrons_per_atom": 2.2, "centre_eV": -4.79, "lower_mark_eV": -7.4, "upper_mark_eV": -2.1}, "O 2p": {"electrons_per_atom": 5.0, "centre_eV": -2.06, "lower_mark_eV": -5.6, "upper_mark_eV": -0.4}}, "shares_within_0.3_eV_of_the_valence_band_top_percent": {"O 2p": 85, "I 5p": 5, "the rest": 10}, "shares_within_0.3_eV_of_the_conduction_band_bottom_percent": {"I 5p": 42, "O 2p": 28, "Sn 5s": 13, "the rest": 16}, "shares_of_the_highest_filled_state_percent": {"O 2p": 81, "I 5p": 6, "the rest": 13}, "shares_of_the_lowest_empty_state_percent": {"I 5p": 55, "O 2p": 28, "Sn 5p": 1, "the rest": 16}}, "ground_state": {"method": "r²SCAN", "program": "our DFT code", "energy_above_hull_meV_per_atom": 0, "magnetic_order": "none"}, "notes_on_the_results": {"notes": ["The highest energy at which Cs 5p holds most of the states is −5.46 eV, with no empty range between that and the next filled states."]}, "run_times": {"this_property": ["Our DFT code, r²SCAN single point with density of states (27 atoms, 4×4×4 k-mesh, 8×8×8 k-mesh for the density of states): 48 s on 16 vCPUs (AMD EPYC)."]}}